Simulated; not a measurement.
{"formula": "KPbLaCl6", "space_group": "P4_2nm", "property": "orbital make-up of the electronic states", "method": {"name": "r²SCAN+rVV10, with Löwdin's projections of the states", "program": "our DFT code", "known_error": "In our tests on 61 crystals, our DFT code and VASP agreed within 0.05 eV on a centre and 1 point on a share nine times in ten, but another choice of orbitals often changes a share by 10 to 60% of itself, and typically moves a centre by 0.1 eV, or by 0.3 for an early metal's d and 0.7 for a metal's p."}, "notes": ["Our DFT code projects the states on free atoms' orbitals, made orthogonal by Löwdin's method, and our own script averages over energy, so counts and shares are approximate.", "A shell's centre is the mean energy of the middle 80% of its filled states, over all its element's atoms, and its marks are the means around their 10% and 90% points. Its count includes its share of the bonds, so a formally empty shell has one too.", "Energies are from the valence-band top, and states are counted down to −12 eV, or −17 for K 3p, Pb 6s, Pb 6p, La 5d and Cl 3p. A shell may have gaps between its marks, so its centre is a mean and needn't be a level. Weight in a distant band can pull a mark far out, and the centre too.", "The shares of the highest filled and the lowest empty state are means over any states that are degenerate with them. Those within 0.3 eV can differ, since a flatter band nearby can outweigh that state.", "The rest of the states lies in shells that aren't named, such as most elements' outer s, or in no orbital, as between the atoms. Most metals' empty p shells aren't projected on, so their neighbours' counts and shares take in part of that weight.", "The d shell of La is wide enough to take in part of the neighbours' states, so its weight in the filled states can be too high.", "The f shell of La is empty in the free atom, so its count is mixed in from other states, and its weight in the filled states depends much on the projection.", "r²SCAN puts the empty f levels of La too low, so their share of the lowest empty states can be too high.", "These states are calculated without spin–orbit coupling, which would split Pb 6p.", "The remaining notes are on the crystal's structure and ground state.", "Without spin–orbit coupling, the gap in r²SCAN+rVV10 of a halide of Tl or Pb is typically about 10% too narrow.", "With spin–orbit coupling a gap in r²SCAN+rVV10 is usually too narrow, so it needn't be nearer the real one than the gap without."], "structure": {"cell": {"a": 6.754, "c": 13.382}, "sites": [["K", "2a", 0, 0, 0], ["Pb", "2a", 0, 0, 0.3331], ["La", "2a", 0, 0, 0.6661], ["Cl", "4c", 0.1853, 0.1853, 0.5042], ["Cl", "4c", 0.1994, 0.1994, 0.819], ["Cl", "4c", 0.2076, 0.2076, 0.1755]], "relaxed_in": "r²SCAN+rVV10", "starting_structure": "a calculated one from the Alexandria database"}, "values": {"filled_shells": {"K 3p": {"electrons_per_atom": 6.0, "centre_eV": -11.18, "lower_mark_eV": -11.2, "upper_mark_eV": -11.2}, "Pb 6s": {"electrons_per_atom": 2.0, "centre_eV": -5.5, "lower_mark_eV": -7.0, "upper_mark_eV": -0.1}, "Pb 6p": {"electrons_per_atom": 1.2, "centre_eV": null, "lower_mark_eV": null, "upper_mark_eV": -1.7}, "La 5d": {"electrons_per_atom": 1.5, "centre_eV": null, "lower_mark_eV": null, "upper_mark_eV": -1.2}, "La 4f": {"electrons_per_atom": 0.2, "centre_eV": -1.08, "lower_mark_eV": -1.8, "upper_mark_eV": -0.4}, "Cl 3p": {"electrons_per_atom": 5.5, "centre_eV": -1.36, "lower_mark_eV": -2.4, "upper_mark_eV": -0.6}}, "shares_within_0.3_eV_of_the_valence_band_top_percent": {"Cl 3p": 75, "Pb 6s": 19, "La 5d": 2, "La 4f": 1, "the rest": 2}, "shares_within_0.3_eV_of_the_conduction_band_bottom_percent": {"La 4f": 93, "Pb 6p": 3, "Cl 3p": 1, "La 5d": 1, "the rest": 2}, "shares_of_the_highest_filled_state_percent": {"Cl 3p": 75, "Pb 6s": 20, "La 5d": 2, "La 4f": 1, "the rest": 2}, "shares_of_the_lowest_empty_state_percent": {"La 4f": 76, "Pb 6p": 15, "La 5d": 4, "Cl 3p": 1, "the rest": 4}}, "ground_state": {"method": "r²SCAN+rVV10", "program": "our DFT code", "energy_above_hull_meV_per_atom": 104, "magnetic_order": "none"}, "notes_on_the_results": {"notes": ["Part of Pb 6p lies far down, among the s bands, which pull its lower mark down to −13.6 eV, and can pull its centre too, which comes out at −3.99 eV, so neither is given as a value.", "Part of La 5d lies far down, among the s bands, which pull its lower mark down to −13.6 eV, and can pull its centre too, which comes out at −3.46 eV, so neither is given as a value.", "The highest energy at which K 3p holds most of the states is −11.15 eV, and the next band begins 4.70 eV above that."]}, "run_times": {"this_property": ["Our DFT code, r²SCAN+rVV10 single point with density of states (18 atoms, 48 k-points, 320-point k-mesh for the density of states): 47 s on 16 vCPUs (AMD EPYC)."]}}